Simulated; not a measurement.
{"formula": "Mg3TeSe2", "space_group": "Cc", "property": "point defect", "of": {"defect": "Te on Se's site", "site": ["Se", "4a", 0.3928, 0.2544, 0.6339]}, "method": {"name": "r²SCAN+rVV10 supercell at one k-point, searched from several starting structures in PBEsol, corrected for its size, and set against HSE06's band edges", "program": "VASP 6.6.1, with our DFT code for the band edges and the permittivity, and pydefect 0.10.1 for the correction", "known_error": "This sort of defect wasn't checked systematically, but donors' levels deeper than 0.1 eV were 0.4 eV from measured ones on average, and anion vacancies' 0.6 eV; formation energies were 0.5 eV off for Schottky and Frenkel pairs, nearly all in halides, and a like calculation of neutral oxygen vacancies was 0.8 eV off."}, "notes": ["Charges from +2 to −2 were calculated, in a supercell of 48 atoms whose images lie 11.4 Å apart. There, at one mean-value k-point, away from Γ, VASP relaxed 16 defect structures with PBEsol, and then, with r²SCAN+rVV10, the best at each charge that the defect held. A relaxation stops, often at its first step in the second functional, once it is predicted to gain under 4 meV more in the first or 8 meV in the second, and that gain is counted. One that runs out of steps may have up to 50 meV left. The size correction (after Kumagai and Oba) uses a static permittivity of 6.9 to 7.0 by axis. Of two sites it is on the one that is lowest at a charge of 0, by 0.01 eV in PBEsol. Its other charges were started only there, and on another site its levels may differ.", "An electron that might trap itself beside it wasn't sought. Only the nearest neighbours are listed, so longer bonds may be left out. HSE06 often makes so wide a gap too narrow, by a few tenths of an eV or, in the widest, by over 2 eV, so levels may lie further from one edge or both than is given, and one just inside the true gap may be missed. The edges' error also passes into the formation energies of charged states, and of those with a shallow or localised carrier.", "The remaining notes are on the crystal's structure and ground state.", "The gap in r²SCAN+rVV10 is typically 20 to 30% too narrow, by our tests.", "With spin–orbit coupling a gap in r²SCAN+rVV10 is usually too narrow, so it needn't be nearer the real one than the gap without."], "caution": "Some of these results are doubtful; see the notes after them.", "structure": {"cell": {"a": 7.461, "b": 12.939, "c": 7.452, "beta": 109.3}, "sites": [["Mg", "4a", 0, 0.0824, 0], ["Mg", "4a", 0.0262, 0.239, 0.5018], ["Mg", "4a", 0.031, 0.4057, 0.0222], ["Te", "4a", 0.3934, 0.086, 0.1308], ["Se", "4a", 0.3928, 0.2544, 0.6339], ["Se", "4a", 0.3947, 0.4175, 0.1332]], "relaxed_in": "r²SCAN+rVV10", "starting_structure": "a calculated one from the Alexandria database"}, "values": {"host_band_gap_eV": 3.24, "stable_charges": [0], "transition_levels": [], "formation_energy_with_fermi_level_at_valence_band_top_eV": {"0": -0.04}, "formation_energy_with_fermi_level_in_mid_gap_eV": -0.04, "growth_for_these_energies": {"favours_the_defect": "most", "chemical_potentials_from_elements_at_0_K_eV": {"Te": -2.06, "Se": -2.95}, "in_equilibrium_with": ["the phases into which the crystal would decompose, in its place", "solid MgSe from the Materials Project", "solid MgTe from the Materials Project"]}}, "ground_state": {"method": "r²SCAN+rVV10", "program": "our DFT code", "energy_above_hull_meV_per_atom": 27, "magnetic_order": "none"}, "notes_on_the_results": {"notes": ["Aligned by the mean electrostatic potential, HSE06's valence-band top lies 0.30 eV below r²SCAN+rVV10's, and its conduction-band bottom 0.01 eV above r²SCAN+rVV10's, whose gap is 2.93 eV with the supercell's settings. These values leave out spin–orbit coupling, which narrows the ground state's gap by 0.13 eV. Unless it is said below, a deep level stays put while those edges move, so its depth changes by that edge's shift.", "At a charge of 0, it has 4 Mg at 2.75 Å, where Se had 4 Mg at 2.58 Å. At a charge of +1 the defect has the localised hole. It is shared by two Te, which close from 4.29 to 3.84 Å and hold 38% and 34% of its orbital.", "These energies put the crystal 27 meV per atom above its competing phases of other formulas, which is within the functional's error, so it is taken as level with them, which narrows the chemical potentials' range or fixes them.", "The following capture's numbers are only for information, and aren't settled, since the energy of one of its two charges isn't. At a charge of +1 the defect can capture an electron from the conduction-band bottom, which frees 2.91 eV. The atoms then move, by 4.9 amu^½ Å in mass-weighted distance, and give 0.52 eV to phonons, so the emission peaks at 2.39 eV. Of that relaxation, 0.13 eV is the correction for the cell's size, mostly for the ions' polarisation beyond it. The motion and its forces are only those within the cell. By the forces that set off that motion, the phonons' mean energy is 26 meV, and so the Huang–Rhys factor is 20. That makes the band 0.27 eV wide at half its height in the cold, and 0.40 eV at 300 K. The two states' parabolas cross 2.7 eV up, which is the classical barrier to capture without light. Any error in HSE06's gap passes into these energies.", "A hole traps itself beside it by 0.33 eV, and in the perfect crystal by 0.22 eV, so the defect hardly binds it, and the energy and levels at a charge of +1 aren't counted.", "These numbers aren't settled, and are only for information. With the Fermi level at the valence-band top, the formation energy came out at −0.37 eV at a charge of +1. A localised carrier's energy is from an orbital of the distorted cell without it, and moves with its band edge from r²SCAN to HSE06. Counted from the valence-band top, the runs put the level (+1/0) at 0.33 eV.", "With the Fermi level at the valence-band top, the formation energy is 7.78 eV at a charge of −2. By these runs that charge is never stable, and in a larger cell the defect may not keep it.", "When neutral it costs about nothing, so it mixes freely with the host."]}, "run_times": {"this_property": ["Our DFT code, r²SCAN single point, 2 runs (12 atoms): 14 s (3×3×3 k-mesh) and 37 s (5×5×5 k-mesh) on 4 vCPUs (AMD EPYC).", "Our DFT code, r²SCAN single point with band energies (12 atoms, 3×3×3 k-mesh, bands at 77 k-points): 17 s on 16 vCPUs (AMD EPYC).", "Our DFT code, r²SCAN single point with band energies, 2 runs (12 atoms): 19 s (3×3×3 k-mesh, bands at 10 k-points) and 27 s (4×4×4 k-mesh, bands at 4 k-points) on 4 vCPUs (AMD EPYC).", "Our DFT code, HSE06 single point with band energies (12 atoms, 3×3×3 k-mesh, bands at 2 k-points): 2.1 min on 16 vCPUs (AMD EPYC).", "Our DFT code, r²SCAN DFPT Γ-point phonons, permittivity and Born charges with their ground state (12 atoms, 3×3×3 k-mesh, further k-points of its own for the field's response): 74 s on 16 vCPUs (AMD EPYC).", "pydefect, finite-size charge corrections, 21 runs: 2 to 4 s each on 4 vCPUs (AMD EPYC), summing to 57 s.", "Its runs, timed or not, include those on the perfect crystal, and any on an element, but not those behind its hull of competing phases."]}}